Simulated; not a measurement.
{"formula": "Fr3Bi2Cl9", "space_group": "P-3m1", "property": "pair of antisites", "of": {"defect": "Bi and Fr on each other's sites", "charge": 0}, "method": {"name": "r²SCAN+rVV10 supercell, relaxed in a fixed cell", "program": "dft", "known_error": "It wasn't checked against measurement; in our tests larger cells changed it by up to 0.52 eV, and may change it by more where the two atoms aren't neighbours or leave their sites."}, "notes": ["Two nearby atoms of unlike elements, from among Bi and Fr, were exchanged in a supercell of 84 atoms that repeats every 13.2 Å, and all atoms were relaxed in the fixed cell.", "Only the neutral defect was calculated, though in a crystal with a gap a charged one may cost less.", "An element's sites are numbered in the order in which the structure lists them.", "The values leave out spin–orbit coupling.", "The remaining notes are on the crystal's structure and ground state.", "Nearly all the compounds of Fr from which the hull is built are copies of like elements' compounds, so a missing competing phase is likelier than usual.", "Without spin–orbit coupling, the gap in r²SCAN+rVV10 of a compound of Pb, Bi or Po can be far wider than the real one, as it is in PbTe and Bi₂Te₃.", "With spin–orbit coupling a gap in r²SCAN+rVV10 is usually too narrow, so it needn't be nearer the real one than the gap without."], "structure": {"cell": {"a": 7.61, "c": 9.426}, "sites": [["Fr", "1a", 0, 0, 0], ["Fr", "2d", "1/3", "2/3", 0.3376], ["Bi", "2d", "1/3", "2/3", 0.8102], ["Cl", "3e", 0.5, 0, 0], ["Cl", "6i", 0.1677, 0.8323, 0.663]], "relaxed_in": "r²SCAN+rVV10", "starting_structure": "a guess, made by putting other elements into another crystal's structure, with its cell estimated from like compounds, by learned potentials and a fit to DFT's volumes"}, "values": {"energy_to_exchange_two_nearby_atoms_eV": 3.16}, "ground_state": {"method": "r²SCAN+rVV10", "program": "dft", "energy_above_hull_meV_per_atom": 0, "magnetic_order": "none"}, "notes_on_the_results": {"notes": ["The cheapest pair is Bi–Fr2 (4.46 Å), whose exchange takes 3.16 eV.", "The mean distance to the atoms that were nearest to each site goes from 2.71 to 3.20 Å with Fr on Bi's site (6 Cl, which end at 3.12 to 3.28 Å) and from 3.81 to 3.72 Å with Bi on Fr2's site (12 Cl, which end at 2.48 to 4.24 Å). Those atoms are each site's nearest before the swap, and needn't be so afterwards. The distances that shorten by 0.4 Å or more, to under 3.6 Å, are 3 Bi–Cl from 3.77 to 2.48 Å and 6 Cl–Cl from 3.79 to 3.25 Å. In all, 3 Cl move by 1.2 Å.", "The crystal's gap in r²SCAN+rVV10 is 3.41 eV, and the swap leaves 4.0 empty states in it, about 3.0 eV above the valence band. Further empty levels lie down to about 0.1 eV under the conduction band.", "One Fr lies 9.1 Å away, about as far as the supercell reaches, yet its bond to one Bi, which is 9.1 Å from the defect, goes from 4.46 to 4.34 Å. So the distortion may be that of the defect and its copies together, and a lone one's may differ. A learned potential (PET-OMat) didn't learn Fr, so DFT started from the undistorted crystal. Other minima weren't looked for, and one may be lower. Also relaxed: Bi–Fr1 (4.74 Å), 0.02 eV higher; Bi–Fr2 (4.61 Å), 0.32 eV higher; Bi–Fr2 (4.97 Å), 2.21 eV higher."]}, "run_times": {"this_property": ["Choice of a supercell: 3 s on 16 vCPUs (Intel Xeon).", "r²SCAN+rVV10 relaxation in a fixed cell, 5 runs (84 atoms, 4 k-points): from 20 min (7 steps) to 59 min (27 steps) on 16 vCPUs, summing to 3.0 h.", "r²SCAN+rVV10 single point, 10 runs (84 atoms): from 1.8 min (2×2×2 k-mesh) to 7.0 min (4 k-points, spin-polarised) on 16 vCPUs, summing to 42 min.", "r²SCAN+rVV10 single point, 2 runs (14 atoms): 45 s (24 k-points) and 51 s (48 k-points) on 4 vCPUs (Intel Xeon).", "Together these used 59 vCPU-hours.", "Its runs, timed or not, include those on the perfect crystal."]}}